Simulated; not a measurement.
{"formula": "C5H6O4S3", "space_group": "C2/c", "property": "band gap under pressure", "method": {"name": "r²SCAN+rVV10, from cells of slightly less and more volume with the shape and atoms relaxed, at 0 K", "program": "dft", "known_error": "In our tests of r²SCAN on nine mostly stiff crystals without moments, the gap's dE/d ln V was on average 1.0 eV from the measured one and its dE/dP 7 meV per GPa, though a soft crystal's error per GPa can be many times that."}, "notes": ["Its molecules, chains or layers are only weakly bound to one another, so the modulus, and any slope per GPa, is rough.", "The remaining notes are on the crystal's structure and ground state.", "In a crystal of molecules, the gap in r²SCAN+rVV10 was typically 35 to 45% narrower than by G₀W₀ in our tests."], "caution": "Some of these results are doubtful; see the notes after them.", "values": {"gap_slope_with_pressure_meV_per_GPa": -101, "gap_slope_with_log_volume_eV": 1.78, "least_direct_gap_slope_with_log_volume_eV": null, "hydrostatic_bulk_modulus_GPa": 17.6}, "structure": {"cell": {"a": 18.458, "b": 5.921, "c": 7.39, "beta": 92.58}, "sites": [["C", "4e", 0, 0.1848, 0.25], ["C", "8f", 0.1355, 0.2205, 0.119], ["C", "8f", 0.1697, 0.3496, 0.2772], ["H", "8f", 0.1105, 0.3352, 0.0188], ["H", "8f", 0.1778, 0.1236, 0.0546], ["H", "8f", 0.1919, 0.406, 0.6109], ["O", "8f", 0.1715, 0.2764, 0.4323], ["O", "8f", 0.2014, 0.4589, 0.7404], ["S", "4e", 0, 0.4619, 0.25], ["S", "8f", 0.0708, 0.0136, 0.1831]], "relaxed_in": "r²SCAN+rVV10", "starting_structure": "a measured one from the Crystallography Open Database"}, "ground_state": {"method": "r²SCAN+rVV10", "program": "dft", "energy_above_hull_meV_per_atom": 157, "band_gap_eV": 2.54, "magnetic_order": "none"}, "notes_on_the_results": {"notes": ["With 2% less and more volume (steps of 0.02 in ln V), and the shape and atoms relaxed, the pressure changes by +0.38 and −0.32 GPa, which is a bulk modulus of 17.6 GPa. Each 1% of volume changes a by 0.33%, b by 0.35% and c by 0.32%, and the angles too.", "The r²SCAN+rVV10 gap changes by −39 meV when squeezed and by +32 meV when stretched, so dE/d ln V is 1.78 eV and dE/dP is −101.4 meV per GPa.", "The least direct gap changes by −29 meV when squeezed and by +20 meV when stretched. Those make no single slope. The squeezed side alone gives a dE/d ln V of 1.43 eV and the stretched side 1.02, and neither counts as a result.", "The remaining notes are on the crystal's structure and ground state.", "Its volume ends 5% smaller than in the measured structure from which it began. The calculation leaves out thermal and zero-point expansion."]}, "run_times": {"this_property": ["r²SCAN+rVV10 relaxation in a fixed cell, 9 runs (36 atoms, 120 k-points): from 30 s (3 steps) to 97 s (10 steps) on 16 vCPUs (Intel Xeon), summing to 7.5 min.", "r²SCAN+rVV10 single point with band energies, 3 runs (36 atoms, 24 k-points, bands at 44 k-points): 12 to 17 s each on 16 vCPUs (Intel Xeon), summing to 42 s.", "Together these used 2.2 vCPU-hours."]}}